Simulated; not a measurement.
{"formula": "NaVBr4", "space_group": "P-1", "property": "Bader charges", "method": {"name": "r²SCAN+U+rVV10 (U = 1 eV on V), with Bader's analysis of the density", "program": "our DFT code", "known_error": "In our tests on over 100 crystals, our DFT code's and VASP's mean charges of an element differed by 0.01 e in the median, and by about 0.3 e at most, in perchlorates, where our DFT code's match a calculation with all the electrons."}, "notes": ["Sites are numbered by element in the order of the structure's list, and are given only where an element's atoms differ by 0.05 e or more.", "A Bader charge is not an oxidation state: in a salt it's usually smaller, and in an alloy it also counts how the atoms share the space.", "Our own script averages the atoms' charges, and gives any maximum of the density on a bond between two like atoms of a non-metal or metalloid to those atoms.", "The remaining notes are on the crystal's structure and ground state.", "In our tests on five chlorides and bromides, the gap in r²SCAN with a U was up to 1.5 eV too narrow.", "r²SCAN+U+rVV10 can choose the wrong magnetic order, or give one to a crystal that really has none.", "With a U, an order of the d orbitals can distort a crystal far more than it really does."], "caution": "The crystal's structure or ground state is in some doubt; see the notes after the results.", "structure": {"cell": {"a": 3.818, "b": 6.12, "c": 7.06, "alpha": 87.87, "beta": 89.93, "gamma": 88.98}, "sites": [["Na", "1a", 0, 0, 0], ["V", "1f", 0.5, 0, 0.5], ["Br", "2i", 0.0037, 0.2356, 0.6372], ["Br", "2i", 0.4922, 0.2474, 0.2079]], "relaxed_in": "r²SCAN+U+rVV10 (U = 1 eV on V)", "starting_structure": "a calculated one from the Alexandria database"}, "values": {"mean_charges_e": {"Na": 0.86, "V": 1.63, "Br": -0.62}, "charges_of_unlike_sites_e": {"Br1": -0.6, "Br2": -0.65}, "mean_basin_volumes_Å3": {"Na": 9.1, "V": 10.5, "Br": 36.0}}, "ground_state": {"method": "r²SCAN+U+rVV10", "program": "our DFT code", "energy_above_hull_meV_per_atom": 36, "magnetic_order": "ferromagnetic", "kind_of_order_is_decided_in_this_method": false}, "notes_on_the_results": {"notes": ["The remaining notes are on the crystal's structure and ground state.", "The crystal's relaxation began in space group P2/m with 6 atoms in the primitive cell, and didn't keep that symmetry.", "The magnetic order is undecided, since the lowest states are too close to rank with confidence.", "The gap depends on the order: in r²SCAN+U+rVV10 and on the same k-points, another state, with opposed spins and no net moment, has a gap that is 0.05 eV wider."]}, "run_times": {"this_property": ["Our DFT code, r²SCAN+U+rVV10 single point with Bader charges (6 atoms, 240 k-points, spin-polarised): 30 s on 16 vCPUs (Intel Xeon)."]}}